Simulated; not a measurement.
{"formula": "Ba2ZrTiN4", "space_group": "P4mm", "property": "elastic stiffness", "method": {"name": "r²SCAN, from the stresses under strains of about 1% with the atoms relaxed, at 0 K", "program": "dft", "known_error": "In our tests of r²SCAN on semiconductors and insulators without moments, the bulk modulus was typically 6% from the measured one (167 crystals), and the shear modulus 4%, mostly too high (57)."}, "notes": ["The constants are the independent ones, in Voigt's notation, with x along a and y in the plane of a and b.", "The first three moduli are a polycrystal's, as Hill's means of Reuss's and Voigt's bounds, and they give the sound speeds and the Debye temperature. The hydrostatic bulk modulus is a single crystal's, in the limit of zero pressure. The minimum conductivity is Cahill's estimate of what vibrations alone would carry in the same solid fully disordered, at high temperature, and isn't the crystal's.", "An elastically stable crystal can still have unstable vibrations.", "The remaining notes are on the crystal's structure and ground state.", "The gap in r²SCAN is typically 20 to 30% too narrow, by our tests."], "values": {"bulk_modulus_GPa": 108, "shear_modulus_GPa": 45.7, "young_modulus_GPa": 120, "poisson_ratio": 0.31, "elastically_stable": true, "elastic_constants_GPa": {"C11": 175, "C12": 121, "C13": 71.7, "C33": 126, "C44": 36.6, "C66": 114}, "density_g_per_cm3": 5.7, "hydrostatic_bulk_modulus_GPa": 104, "bulk_modulus_bounds_GPa": [104, 112], "shear_modulus_bounds_GPa": [39.9, 51.5], "universal_anisotropy_index": 1.5, "bulk_over_shear_modulus": 2.36, "young_moduli_along_x_y_z_GPa": [86.2, 86.2, 91.7], "linear_compressibilities_along_x_y_z_per_TPa": [2.01, 2.01, 5.63], "longitudinal_sound_speed_km_per_s": 5.44, "transverse_sound_speed_km_per_s": 2.83, "mean_sound_speed_km_per_s": 3.17, "debye_temperature_K": 366, "minimum_lattice_thermal_conductivity_W_per_m_K": 0.93}, "structure": {"cell": {"a": 4.066, "c": 8.283}, "sites": [["Ba", "1a", 0, 0, 0], ["Ba", "1b", 0.5, 0.5, 0.3191], ["Zr", "1a", 0, 0, 0.5948], ["Ti", "1b", 0.5, 0.5, 0.7635], ["N", "1a", 0, 0, 0.3531], ["N", "1b", 0.5, 0.5, 0.9816], ["N", "2c", 0.5, 0, 0.6924]], "relaxed_in": "r²SCAN", "starting_structure": "a calculated one from the Open Quantum Materials Database"}, "ground_state": {"method": "r²SCAN", "program": "dft", "energy_above_hull_meV_per_atom": 8, "magnetic_order": "none"}, "run_times": {"this_property": ["r²SCAN relaxation in a fixed cell for the elastic constants, 5 runs (8 atoms, 128 k-points): from 14 s (3 steps) to 37 s (5 steps) on 4 vCPUs (AMD EPYC), summing to 2.5 min."]}}